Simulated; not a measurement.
{"formula": "CeRuSn", "space_group": "C2/m", "property": "Mössbauer parameters", "of": {"nucleus": "99Ru"}, "method": {"name": "r²SCAN", "program": "dft", "known_error": "In our tests its isomer shifts missed 11 measured ones by 0.06 mm/s on average, of a range of 1.9."}, "notes": ["The parameters are for atoms at rest. Velocities are for the γ ray of 89.4 keV. The coupling is eQVzz, for the excited level's tabulated quadrupole moment Q of +231 mb (Stone, IAEA, INDC(NDS)-0833, 2021).", "The isomer shift is against Ru metal, from the density at the nucleus by a straight line that is fitted to the measured shifts of 11 sites. Four of those are complex ions, which we calculated in salts of our own choice. We haven't compared this nucleus's calculated couplings with measured ones.", "Spin–orbit coupling is left out, which can move the gradients at and beside Ce and Sn. In our tests it moved some heavy elements' by next to nothing, and Bi's in Bi₂Se₃ by over half.", "The remaining notes are on the crystal's structure and ground state.", "r²SCAN leaves the 4f electron of trivalent Ce at the Fermi level, which can make an insulator a metal. A partly filled 4f shell has several states in r²SCAN, and a calculation can end in one that is up to 0.1 eV per atom above the lowest."], "structure": {"cell": {"a": 11.83, "b": 4.826, "c": 5.003, "beta": 106.02}, "sites": [["Ce", "4i", 0.1347, 0, 0.3368], ["Ru", "4i", 0.1872, 0, 0.8074], ["Sn", "4i", 0.4141, 0, 0.1744]], "relaxed_in": "r²SCAN", "starting_structure": "a calculated one from the Materials Project"}, "values": {"sites": {"Ru": {"isomer_shift_mm_per_s": -0.49, "quadrupole_coupling_mm_per_s": 1.78, "Vzz_1e21_V_per_m2": 23.0, "asymmetry": 0.1, "Vzz_axis": "towards a neighbouring Ce"}}}, "ground_state": {"method": "r²SCAN", "program": "dft", "energy_above_hull_meV_per_atom": 0, "magnetic_order": "none"}, "notes_on_the_results": {"notes": ["By Löwdin's projections, Ru's d orbitals hold 7.44 electrons, and dxy + dx²−y² − (dxz + dyz)/2 − dz² is +0.18, with z along the axis of Vzz. These counts move charge from anions to cations, so they compare only between sites with like neighbours, and to about 0.03 electron. A positive imbalance makes Vzz more positive, but uneven p orbitals, which aren't counted, often outweigh it."]}, "run_times": {"this_property": ["r²SCAN single point with electric field gradients, 2 runs (6 atoms): 60 s (1,620 k-points) and 76 s (3,024 k-points) on 16 vCPUs (AMD EPYC).", "r²SCAN single point (6 atoms, 720 k-points): 68 s on 4 vCPUs (AMD EPYC).", "Together these used 41 vCPU-minutes."]}}